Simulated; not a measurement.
{"material": "amorphous Ge₃₀Te₄₀Se₃₀", "nominal_atomic_percent": {"Ge": 30.0, "Se": 30.0, "Te": 40.0}, "how_its_cells_were_made": "A learned potential (a NEP) cooled 6 melts of about 100 atoms (starting temperature 1200 K) at 0.7 K/ps, under 0.3 GPa, and another, PET-MAD, annealed them. VASP, in r²SCAN+rVV10 without spin, then relaxed each glass's atoms and volume at 0 K. The melts were cooled under a load, which was chosen to bring six trial glasses near their measured densities. So fast a quench leaves more disorder than a real glass has, and the composition may really crystallise or unmix.", "cell": "Number 1 of 6. One cell's values scatter about the glass's.", "atoms_in_the_cell": {"Ge": 30, "Se": 30, "Te": 40}, "structure": {"method": "A learned potential's quench, last relaxed in r²SCAN+rVV10 by our DFT code.", "cubic_cell_side_angstrom": 14.814, "positions_angstrom": {"Ge": [[3.01, 9.67, 1.9], [8.25, 8.49, 9.27], [12.21, 7.84, 12.5], [7.64, 0.17, 8.06], [6.49, 5.98, 7.6], [8.02, 14.16, 11.56], [8.49, 7.94, 12.97], [12.66, 4.62, 10.21], [4.74, 7.46, 8.84], [8.92, 14.63, 0.79], [3.28, 13.08, 2.93], [1.47, 13.75, 11.2], [2.34, 10.11, 12.99], [6.63, 11.53, 3.53], [9.3, 14.11, 4.67], [12.16, 13.0, 1.65], [14.45, 1.61, 2.26], [11.64, 2.51, 4.7], [0.75, 12.57, 3.23], [5.31, 2.84, 9.03], [4.87, 7.46, 13.37], [2.98, 10.9, 6.01], [3.48, 14.26, 9.65], [14.73, 13.67, 7.56], [5.42, 3.94, 12.78], [10.09, 10.9, 11.63], [1.07, 10.47, 9.36], [3.6, 5.18, 6.23], [0.01, 1.85, 9.91], [2.3, 2.66, 3.52]], "Se": [[9.23, 0.96, 6.41], [4.35, 11.53, 1.39], [1.22, 8.96, 11.23], [10.14, 9.95, 9.44], [3.37, 4.11, 8.41], [6.23, 12.87, 10.74], [5.83, 4.95, 5.47], [6.13, 9.51, 9.05], [10.48, 7.07, 13.95], [4.68, 9.78, 12.94], [1.83, 4.67, 4.71], [1.45, 9.05, 0.14], [8.39, 1.22, 10.09], [8.22, 6.79, 10.94], [7.31, 4.1, 8.92], [12.91, 10.75, 1.95], [12.63, 14.69, 7.17], [5.45, 1.01, 7.51], [7.74, 14.64, 2.91], [0.6, 1.0, 12.05], [6.9, 7.35, 14.64], [13.02, 3.35, 2.85], [10.22, 13.25, 11.37], [1.46, 10.15, 3.63], [10.18, 12.67, 0.35], [8.23, 10.3, 12.92], [0.19, 4.21, 9.91], [1.43, 2.89, 1.31], [0.82, 0.86, 4.21], [0.69, 12.2, 5.82]], "Te": [[8.02, 3.81, 12.77], [8.31, 3.65, 0.7], [5.93, 9.11, 4.65], [11.24, 4.16, 8.08], [3.05, 6.28, 0.14], [4.46, 5.9, 11.33], [4.66, 12.92, 5.17], [8.59, 11.76, 5.58], [13.34, 3.81, 6.38], [7.24, 12.41, 8.32], [11.81, 14.32, 3.88], [12.42, 9.84, 6.67], [3.09, 7.7, 6.65], [11.7, 3.03, 12.03], [1.61, 0.84, 8.03], [13.04, 4.21, 14.21], [10.97, 10.59, 3.65], [8.29, 7.73, 3.41], [4.78, 1.94, 3.65], [4.29, 0.27, 1.55], [13.04, 7.13, 3.23], [1.8, 12.59, 13.51], [9.67, 4.39, 4.36], [10.58, 6.0, 2.34], [10.44, 1.9, 0.67], [11.98, 7.1, 10.02], [12.63, 7.05, 5.89], [8.93, 9.9, 1.84], [3.35, 11.66, 8.76], [14.29, 6.43, 13.3], [4.47, 7.66, 2.62], [6.93, 14.59, 13.91], [12.47, 0.73, 9.61], [4.54, 1.88, 11.35], [4.76, 4.1, 0.5], [12.41, 10.44, 12.74], [0.13, 8.86, 7.51], [8.78, 7.13, 7.13], [13.76, 14.7, 0.4], [14.18, 12.42, 9.89]]}}, "density": {"method": "The volume that VASP's r²SCAN+rVV10 gave after the learned potential's quench.", "known_error": "It was about 4% under the measured density in 32 chalcogenide glasses and films.", "g_per_cm3": 4.93}, "thermal_conductivity": {"method": "Calculated by the harmonic theory of Allen and Feldman, in r²SCAN+rVV10 without spin, by our plane-wave PAW DFT code. That relaxed the cell's atoms again at its volume, to 0.003 eV/Å, and found its force constants by perturbation theory, at 300 eV and Γ. They were interpolated to 4×4×4 wavevectors, with the long-ranged forces of the Born charges. A mode's diffusivity sums its couplings to the others by the heat flux, and we gave that sum's delta function a Gaussian's standard deviation of 0.33 meV, which is four spacings of the lower half of the modes. The modes have Bose–Einstein statistics, and the structure is frozen at every temperature. Anharmonicity, the long free paths of sound waves, any electrons' heat and a film's interfaces are left out.", "known_error": "It usually reads low, and it failed its check on changes. For about 35 chalcogenide glasses and films at room temperature, it gave a median of about 0.75 of the measured value, and 0.6 to 1.15 for eight in ten. Most bulk selenides read about 0.7, as did Ge₂Sb₂Te₅, the best-measured film, while one laboratory's films and two Te-rich glasses mostly read high. It followed the changes among bulk Ge–Ga–Se glasses, but among like tellurides it did worse than assuming none. Other temperatures are unchecked, and many such glasses soften or crystallise below 600 K.", "at_300_k_w_per_m_k": 0.133, "along_x_y_and_z_at_300_k_w_per_m_k": [0.112, 0.149, 0.138], "by_temperature_w_per_m_k": {"100 K": 0.123, "150 K": 0.129, "200 K": 0.131, "250 K": 0.132, "300 K": 0.133, "400 K": 0.134, "500 K": 0.134, "600 K": 0.134}}, "dielectric_response": {"method": "Perturbation theory in r²SCAN+rVV10 by our DFT code, on one shifted k-point, with the ions' part from the harmonic modes at Γ. One soft mode can dominate that part in a cell.", "known_error": "These weren't checked against measurements, and defect levels in a quenched cell's gap can inflate them. In 99 chalcogenide cells the electronic constant was a median 6% above that of a method in VASP, and the static one 9%. In this cell, the program warned that the k-points may be too few for this response.", "electronic_dielectric_constant": 11.2, "static_dielectric_constant": 18.2, "mean_born_charges_e": {"Ge": 2.28, "Se": -1.69, "Te": -0.44}}, "run_times": ["r²SCAN+rVV10 relaxation, perturbation theory with a field and Allen–Feldman sums in our DFT code (100 atoms): 4,110 s on 16 vCPUs (AMD EPYC)."]}